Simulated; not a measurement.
{"formula": "PbZrO3", "space_group": "Amm2", "property": "surface energy and band edges", "of": {"face": "(0 1 1)", "terminations": ["half a plane of Pb, with O at 0.35 Å beneath it as cut", "half a plane of Pb, with 2 O at 1.63 Å beneath it as cut"]}, "method": {"name": "r²SCAN on a slab", "program": "dft"}, "notes": ["The cut leaves half of one plane on each side, and a face that ends in a whole plane can have very different values.", "The cut breaks 14.4 Pb–O (2.34 to 2.65 Å) and 5.7 Zr–O (2.22 Å) bonds per nm², for the two new faces together.", "The slab's two sides differ, so its energy and stress are their means, and any pair of numbers is in the order of the terminations.", "The slab is bare and stoichiometric. A learned potential (PET-OMat) chose its cut.", "The values leave out spin–orbit coupling.", "The remaining notes are on the crystal's structure and ground state.", "A real form can lie above another if it is made at high pressure or temperature. DFT can also misrank two forms, as r²SCAN puts rutile above anatase, and hcp Co above bcc.", "The gap in r²SCAN is typically 20 to 30% too narrow, by our tests.", "With spin–orbit coupling a gap in r²SCAN is usually too narrow, so it needn't be nearer the real one than the gap without."], "caution": "Some of these results are doubtful; see the notes after them.", "structure": {"cell": {"a": 4.134, "b": 5.894, "c": 6.024}, "sites": [["Pb", "2a", 0, 0, 0], ["Zr", "2b", 0.5, 0, 0.4408], ["O", "2a", 0, 0, 0.389], ["O", "4e", 0.5, 0.2342, 0.1516]], "relaxed_in": "r²SCAN", "starting_structure": "a calculated one from the Materials Project", "slab": {"atoms": 60, "thickness_A": 25.3, "surface_cell": {"a": 4.21, "b": 8.27, "gamma": 90.0}}}, "values": {"mean_surface_energy_J_per_m2": null, "ionisation_energy_eV": null, "electron_affinity_eV": null}, "ground_state": {"method": "r²SCAN", "program": "dft", "energy_above_hull_meV_per_atom": 41, "magnetic_order": "none"}, "notes_on_the_results": {"notes": ["As cut, the slab has an electric field inside, from a polar cut or from charge that passes between its sides, and it wasn't relaxed. Another termination of this face needn't have one. Such a field tilts a slab's levels, and makes its energy depend on its thickness. So its figures are unreliable, and none is given as a value.", "The remaining notes are on the crystal's structure and ground state.", "Another structure of this formula, a measured one (COD 2003071) in space group Pbam, lies 8 meV per atom below the crystal."], "on_the_method": {"known_error": "None applies, since it gives no value."}}, "run_times": {"this_property": ["The learned potential PET-OMat, first guess at the structure, which DFT may not use (5 atoms): 10 s on 4 vCPUs (AMD EPYC).", "The learned potential PET-OMat, screening and relaxations of candidate slabs, 4 runs (at most 128 atoms): from 64 s (1 face) to 3.2 min (12 faces) on 16 vCPUs, summing to 7.0 min.", "r²SCAN single point, 17 runs: from 3 s (5 atoms, 150 k-points) to 98 s (10 atoms, 1,456 k-points) on 4 vCPUs, summing to 9.2 min.", "r²SCAN single point, 7 runs: from 28 s (35 atoms, 20 k-points, cell with vacuum) to 3.6 min (70 atoms, 70 k-points, cell with vacuum) on 16 vCPUs, summing to 9.8 min.", "r²SCAN single point (60 atoms, 91 k-points, cell with vacuum): 7 s on one H100 GPU.", "r²SCAN relaxation in a fixed cell, 2 runs (16 k-points, cell with vacuum): 33 s (20 atoms, 7 steps) and 41 s (30 atoms, 8 steps) on 4 vCPUs.", "r²SCAN relaxation in a fixed cell, 4 runs (cell with vacuum): from 19 s (25 atoms, 12 k-points, 6 steps) to 50 s (60 atoms, 8 k-points, 10 steps) on 16 vCPUs, summing to 2.0 min.", "r²SCAN single point with band energies, 3 runs (cell with vacuum): from 18 s (30 atoms, 25 k-points, bands at 34 k-points) to 90 s (60 atoms, 15 k-points, bands at 35 k-points) on 16 vCPUs (AMD EPYC), summing to 2.4 min.", "r²SCAN single point with band energies, 2 runs (5 atoms, bands at 1 k-point): 5 s (105 k-points) and 5 s (5×5×5 k-mesh) on 4 vCPUs (AMD EPYC).", "HSE06 single point with band energies (5 atoms, 105 k-points, bands at 5 k-points): 9 s on 16 vCPUs (Intel Xeon).", "HSE06 single point, 3 runs (cell with vacuum): from 56 s (20 atoms, 9 k-points) to 6.4 min (40 atoms, 6 k-points) on 16 vCPUs (AMD EPYC), summing to 9.0 min.", "Together these used 8.8 vCPU-hours and 7 s of an H100.", "These runs were for 6 cuts of its faces together."]}}